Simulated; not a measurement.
{"formula": "CaSiF6", "space_group": "Fm-3m", "property": "Seebeck coefficient against doping and temperature", "of": {"carriers": "electrons"}, "method": {"name": "Boltzmann equation at a constant relaxation time, on HSE06's bands with spin–orbit coupling, as our own script fitted them to its levels and r²SCAN's", "program": "The DFT code and BoltzTraP2 26.3.1", "known_error": "In our only tests with gaps over 1 eV in r²SCAN, on three oxides and TiCoSb, whose gaps reach 2.2 eV, it fell short of all 14 measured coefficients, typically by a third."}, "notes": ["BoltzTraP2 interpolated the bands from 32 k-points that symmetry leaves distinct, and misses further points near the edges by about 1 meV.", "Each mass is that of one parabolic band with as many electrons and the same conductivity or Seebeck coefficient.", "While one sign of carrier conducts, the coefficient depends on how the relaxation time changes with energy, and not on its length. The second set of values has scattering in proportion to the density of states, which in doped crystals missed measurements by more, nearly always falling short, and sometimes had the wrong sign.", "The highest power factor is sought among the dopings of 10¹⁷ to 10²¹ per cm³ that give the coefficient the carriers' own sign, and leave the Fermi level within 0.5 eV of the gap.", "Doping only moves the Fermi level in the static crystal's bands, which is crude at 10²¹ per cm³. Phonon drag and polarons are left out, and whether the crystal can be so doped or so heated isn't calculated.", "The remaining notes are on the crystal's structure and ground state.", "The gap of a halide in r²SCAN is typically 25 to 35% too narrow, by our tests."], "caution": "Some of these results are doubtful; see the notes after them.", "structure": {"cell": {"a": 7.866}, "sites": [["Ca", "4a", 0, 0, 0], ["Si", "4b", 0.5, 0.5, 0.5], ["F", "24e", 0.2851, 0, 0]], "relaxed_in": "r²SCAN", "starting_structure": "a calculated one, made by putting other elements into a structure from the Materials Project or the Crystallography Open Database and relaxing it with the learned potential PET-OMat"}, "values": {"net_doping_per_cm3": [1e+18, 1e+19, 1e+20, 1e+21], "seebeck_coefficient_microvolt_per_K": {"300 K": [-434, -241, -84, null], "600 K": [-524, -327, -146, null], "900 K": [-576, -379, -190, null]}, "seebeck_coefficient_with_scattering_by_density_of_states_microvolt_per_K": {"300 K": [-384, -196, -59, null], "600 K": [-477, -282, -110, null], "900 K": [-529, -332, -149, null]}, "conductivity_over_relaxation_time_1e18_per_ohm_m_s": {"300 K": [0.044, 0.44, 4.4, null], "600 K": [0.044, 0.44, 4.3, null], "900 K": [0.043, 0.43, 4.3, null]}, "fermi_level_above_the_conduction_band_bottom_eV": {"300 K": [-0.06, 0.0, 0.12, null], "600 K": [-0.19, -0.06, 0.1, null], "900 K": [-0.33, -0.14, 0.07, null]}, "conductivity_mass_in_electron_masses": {"300 K": [0.64, 0.64, 0.64, null], "600 K": [0.64, 0.64, 0.65, null], "900 K": [0.65, 0.65, 0.66, null]}, "seebeck_mass_in_electron_masses": {"300 K": [0.63, 0.63, 0.64, null], "600 K": [0.63, 0.63, 0.63, null], "900 K": [0.63, 0.63, 0.63, null]}, "highest_power_factor_over_relaxation_time_1e10_W_per_m_K2_s": {"300 K": 3.3, "600 K": 9.3, "900 K": 17}, "doping_at_that_power_factor_per_cm3": {"300 K": 4e+19, "600 K": 1e+20, "900 K": 2e+20}, "seebeck_coefficient_at_that_power_factor_microvolt_per_K": {"300 K": -131, "600 K": -133, "900 K": -136}, "gap_of_these_bands_eV": 9.71}, "ground_state": {"method": "r²SCAN", "program": "dft", "energy_above_hull_meV_per_atom": 0, "magnetic_order": "none"}, "notes_on_the_results": {"notes": ["The bands are r²SCAN's, corrected by a fit to HSE06's own levels at 39 k-points. Near the edges the fit misses a point that is left out of it by about 1 meV, on average.", "The bands have a gap of 9.71 eV, against a gap of 8.32 eV in r²SCAN with spin–orbit coupling.", "Within 0.3 eV of their bottom, the conduction bands have minima at Γ (one valley).", "A null Seebeck coefficient at one doping is where the Fermi level would lie over 0.5 eV beyond the gap, which wasn't calculated."]}, "run_times": {"this_property": ["r²SCAN+SOC single point with band energies, 3 runs (8 atoms, 4×4×4 k-mesh): from 6 s (bands at 2 k-points) to 10 s (bands at 20 k-points) on 4 vCPUs (AMD EPYC), summing to 24 s.", "r²SCAN+SOC single point with band energies (8 atoms, 4×4×4 k-mesh, bands at 38 k-points): 7 s on 16 vCPUs (AMD EPYC).", "Gaussian-process model of a hybrid's correction to the bands, 3 runs: 1 to 2 s each on 4 vCPUs (AMD EPYC), summing to 4 s.", "HSE06+SOC single point with band energies, 2 runs (8 atoms, 4×4×4 k-mesh, light settings): 33 s (bands at 7 k-points) and 36 s (bands at 24 k-points) on 16 vCPUs (AMD EPYC).", "BoltzTraP2, band interpolation and Boltzmann transport (8 atoms, 10 bands, 32 irreducible k-points): 8 s on 4 vCPUs (Intel Xeon).", "BoltzTraP2, band interpolation and search for valleys (8 atoms, 10 bands, 32 irreducible k-points): 2 s on 4 vCPUs (AMD EPYC).", "Together these used 23 vCPU-minutes."]}}